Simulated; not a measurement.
{"formula": "In4SnGeS8", "space_group": "R3m", "property": "phonon spectrum", "method": {"name": "harmonic phonons by finite displacements in r²SCAN+rVV10", "program": "Our DFT code for the forces and phonopy 4.13 for the interpolation, with our own scripts for the force constants and sums", "known_error": "In our tests of r²SCAN, 11 of 136 crystals with a measured structure had an imaginary mode, and in 7 crystals whose lowest mode was at 20i to 73i cm⁻¹, VASP's lay within 9 cm⁻¹ of it."}, "notes": ["The force constants are from frozen waves at 4 distinct wavevectors, on a superlattice that is at least 15 Å across. The softest waves were calculated again with more k-points.", "The electrons are smeared by 0.15 eV, which weakens any anomaly that comes from the Fermi surface.", "The zone's boundary is listed only where a wave doubles the cell.", "In a metal an imaginary mode can depend on the functional: in our test on a compound without moments, one of about 70i cm⁻¹ in r²SCAN was a real 75 in PBEsol.", "The k-points can move a metal's low modes far: in our tests a denser mesh raised one by half in one metal, and made a large imaginary one real in another.", "The dispersion's lines are in the reciprocal axes of the conventional cell, and run from Γ up to the wave that doubles the primitive cell. A point with * is interpolated, which is least sure for the lowest branches, and can make a real mode imaginary.", "A negative frequency is an imaginary one.", "Wavevectors q are in the reciprocal axes of the conventional cell.", "The values leave out spin–orbit coupling."], "caution": "Some of these results are doubtful; see the notes after them.", "structure": {"cell": {"a": 7.689, "c": 19.834}, "sites": [["In", "3a", 0, 0, 0], ["In", "9b", 0.164, 0.836, 0.4553], ["Sn", "3a", 0, 0, 0.6156], ["Ge", "3a", 0, 0, 0.2421], ["S", "3a", 0, 0, 0.3877], ["S", "3a", 0, 0, 0.8639], ["S", "9b", 0.1571, 0.8429, 0.7102], ["S", "9b", 0.1653, 0.8347, 0.1924]], "relaxed_in": "r²SCAN+rVV10", "starting_structure": "a calculated one from the Alexandria database"}, "values": {"has_imaginary_modes": true, "most_imaginary_frequency_cm-1": -38, "most_imaginary_at": "q = (0, 0, 3/2)", "highest_frequency_cm-1": 319, "optical_frequencies_at_gamma_cm-1": [39, 39, 43, 59, 66, 66, 73, 73, 102, 102, 102, 130, 154, 154, 157, 157, 157, 163, 167, 174, 174, 182, 182, 184, 207, 207, 220, 224, 238, 238, 246, 249, 249, 276, 276, 279, 289, 289, 307], "frequencies_at_zone_boundary_cm-1": {"q = (0, 0, 3/2)": [-38, -38, 42, 44, 44, 51, 51, 65, 76, 79, 79, 105, 105, 105, 124, 124, 126, 146, 146, 153, 157, 157, 174, 177, 205, 207, 207, 210, 210, 216, 229, 229, 233, 251, 251, 262, 280, 280, 289, 289, 302, 319], "q = (0, 1/2, 1)": [-36, -25, 46, 50, 55, 65, 66, 76, 79, 80, 83, 100, 115, 115, 119, 132, 141, 141, 150, 151, 164, 170, 177, 181, 191, 195, 205, 207, 214, 218, 225, 232, 235, 248, 248, 256, 279, 288, 289, 291, 300, 315], "q = (1/2, 0, 1/2)": [-25, 33, 36, 39, 51, 62, 62, 67, 74, 76, 90, 110, 112, 121, 122, 131, 141, 144, 149, 157, 164, 168, 179, 183, 190, 200, 207, 208, 215, 220, 223, 229, 235, 246, 247, 252, 277, 283, 287, 290, 295, 318]}, "dispersion_cm-1": {"(ζ, 0, 0)": {"ζ = 0": [0, 0, 0, 39, 39, 43, 59, 67, 67, 73, 73, 102, 102, 102, 130, 154, 154, 157, 157, 157, 163, 167, 174, 174, 182, 182, 184, 207, 207, 220, 224, 238, 238, 246, 249, 249, 276, 276, 279, 289, 289, 307], "ζ = 3/4*": [-13, -10, 35, 42, 49, 58, 60, 63, 76, 78, 87, 98, 105, 113, 127, 129, 139, 147, 152, 156, 156, 168, 172, 180, 189, 200, 203, 208, 214, 220, 226, 233, 233, 247, 247, 258, 280, 281, 286, 292, 298, 317], "ζ = 3/2": [-36, -25, 46, 50, 55, 65, 66, 76, 79, 80, 83, 100, 115, 115, 119, 132, 141, 141, 150, 151, 164, 170, 177, 181, 191, 195, 205, 207, 214, 218, 225, 232, 235, 248, 248, 256, 279, 288, 289, 291, 300, 315]}, "(ζ, ζ, 0)": {"ζ = 0": [0, 0, 0, 39, 39, 43, 59, 67, 67, 73, 73, 102, 102, 102, 130, 154, 154, 157, 157, 157, 163, 167, 174, 174, 182, 182, 184, 207, 207, 220, 224, 238, 238, 246, 249, 249, 276, 276, 279, 289, 289, 307], "ζ = 1/3*": [-28, 24, 40, 49, 54, 61, 62, 67, 73, 87, 93, 109, 111, 119, 125, 126, 139, 143, 149, 157, 160, 169, 180, 183, 193, 199, 202, 209, 215, 221, 226, 232, 233, 237, 250, 255, 278, 283, 288, 294, 298, 318], "ζ = 1/2": [-36, -25, 46, 50, 55, 65, 66, 76, 79, 80, 83, 100, 115, 115, 119, 132, 141, 141, 150, 151, 164, 170, 177, 181, 191, 195, 205, 207, 214, 218, 225, 232, 235, 248, 248, 256, 279, 288, 289, 291, 300, 315]}, "(0, 0, ζ)": {"ζ = 0": [0, 0, 0, 39, 39, 43, 59, 67, 67, 73, 73, 102, 102, 102, 130, 154, 154, 157, 157, 157, 163, 167, 174, 174, 182, 182, 184, 207, 207, 220, 224, 238, 238, 246, 249, 249, 276, 276, 279, 289, 289, 307], "ζ = 3/4*": [-18, -18, 37, 37, 43, 50, 61, 61, 64, 77, 77, 102, 106, 106, 132, 132, 139, 152, 153, 153, 164, 167, 167, 172, 192, 196, 196, 208, 208, 218, 231, 233, 233, 250, 250, 254, 278, 278, 289, 289, 291, 313], "ζ = 3/2": [-38, -38, 42, 44, 44, 51, 51, 65, 76, 79, 79, 105, 105, 105, 124, 124, 126, 146, 146, 153, 157, 157, 174, 177, 205, 207, 207, 210, 210, 216, 229, 229, 233, 251, 251, 262, 280, 280, 289, 289, 302, 319]}}, "density_of_states": {"bin_width_cm-1": 20, "percent_of_modes": [1, 3, 6, 10, 5, 6, 6, 8, 7, 7, 9, 8, 7, 3, 9, 3], "percent_imaginary": 3.1}, "mean_frequency_cm-1": null, "zero_point_energy_meV_per_atom": null, "vibrational_entropy_J_per_K_mol_atoms": null, "isochoric_heat_capacity_J_per_K_mol_atoms": null}, "ground_state": {"method": "r²SCAN+rVV10", "program": "our DFT code", "energy_above_hull_meV_per_atom": 108, "magnetic_order": "none"}, "notes_on_the_results": {"notes": ["There are imaginary modes at 3 of the 4 wavevectors that were calculated. The lowest calculated mode is 38i cm⁻¹ at q = (0, 0, 3/2). It has 53% of its kinetic energy on In, 32% on S and 14% on Ge. S moves furthest. So the crystal, as calculated, would distort at 0 K, unless zero-point motion prevents it. Heat can make such a structure stable, which harmonic phonons can't show.", "The sums over the modes don't count as values, since they need every mode to be real. With every imaginary mode, which is 3.1% of all, taken as a real one of the same size, the sums over the zone give a mean frequency of 164 cm⁻¹, a zero-point energy of 30.5 meV per atom, and at 298 K an entropy of 36.4 and a heat capacity of 23.4 J/(K·mol of atoms). The lowest gap in the spectrum runs from 262 to 275 cm⁻¹."]}, "run_times": {"this_property": ["Our DFT code, r²SCAN+rVV10 single point (14 atoms, 128 k-points): 27 s on 4 vCPUs (Intel Xeon).", "Our DFT code, r²SCAN+rVV10 single point, 145 runs: from 7 s (14 atoms, 128 k-points) to 2.6 min (28 atoms, 200 k-points) on 16 vCPUs, summing to 2.3 h.", "phonopy, phonon spectrum and thermal properties from given force constants (14 atoms): 1 s on 4 vCPUs (AMD EPYC).", "phonopy, phonon density of states from given force constants (14 atoms): 1 s on 4 vCPUs (AMD EPYC).", "phonopy, phonon dispersion from given force constants (14 atoms): 1 s on 4 vCPUs (AMD EPYC).", "Together these used 37 vCPU-hours."]}}